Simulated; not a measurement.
{"formula": "La3YAs4", "space_group": "Cmmm", "property": "plasma frequency and Fermi velocity", "method": {"name": "r²SCAN+rVV10", "program": "The DFT code and BoltzTraP2 26.3.1", "known_error": "In our tests on 28 metals, its plasma frequencies missed the measured ones by 13% in the median and were mostly too high, most of all in the magnets Fe and FeSn, at 1.7 and 2.6 times the measured."}, "notes": ["BoltzTraP2 interpolated the bands from 2662 irreducible k-points. The sums over the Fermi surface are at 300 K, without spin–orbit coupling. The plasma frequency is Drude's, unscreened. All electrons are taken to have one mean free path λ, which isn't calculated. Correlations that make electrons heavier are left out."], "caution": "Some of these results are doubtful; see the notes after them.", "values": {"plasma_frequency_eV": 0.61, "rms_fermi_velocity_1e5_m_per_s": 3.16, "resistivity_times_mean_free_path_1e-16_ohm_m2": 459, "lowest_plasma_frequency_eV": 0.58, "highest_plasma_frequency_eV": 0.66, "resistivity_times_mean_free_path_along_best_axis_1e-16_ohm_m2": 390, "resistivity_times_mean_free_path_along_worst_axis_1e-16_ohm_m2": 513}, "structure": {"cell": {"a": 8.608, "b": 12.168, "c": 4.306}, "sites": [["La", "2a", 0, 0, 0], ["La", "4f", 0.25, 0.25, 0.5], ["Y", "2b", 0.5, 0, 0], ["As", "4h", 0.2587, 0, 0.5], ["As", "4i", 0, 0.2545, 0]], "relaxed_in": "r²SCAN+rVV10", "starting_structure": "a calculated one from the Alexandria database"}, "ground_state": {"method": "r²SCAN+rVV10", "program": "dft", "energy_above_hull_meV_per_atom": 18, "magnetic_order": "none"}, "notes_on_the_results": {"notes": ["The plasma frequency is 0.66 eV along b, 0.59 along c and 0.58 along a, with a root mean square of 0.61. On their own k-mesh, these sums have 0.040 states per eV and atom at the Fermi level.", "The resistivity times λ is 390 × 10⁻¹⁶ Ω m² along b, 494 along c and 513 along a, with a harmonic mean of 459.", "In this method it has few carriers, whose number rests on a slight overlap of the bands, so these figures are only rough.", "The remaining notes are on the crystal's structure and ground state.", "The ground state's bands, in r²SCAN+rVV10, touch or overlap only slightly, and that functional can close a real gap."]}, "run_times": {"this_property": ["r²SCAN+rVV10 single point with band energies, 10 runs (8 atoms, 224 k-points): from 9 s (bands at 64 k-points) to 31 s (bands at 1,331 k-points) on 16 vCPUs (AMD EPYC), summing to 2.9 min.", "BoltzTraP2, band interpolation and Boltzmann transport, 5 runs (8 atoms, 6 bands): from 2 s (64 irreducible k-points) to 37 s (2,662 irreducible k-points) on 4 vCPUs (Intel Xeon), summing to 51 s.", "Together these used 49 vCPU-minutes."]}}